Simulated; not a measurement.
{"formula": "BaIr2Sn4", "space_group": "Pnma", "property": "Mössbauer parameters", "of": {"nucleus": "119Sn"}, "method": {"name": "r²SCAN", "program": "dft", "known_error": "In our tests its isomer shifts missed 27 measured ones by 0.12 mm/s on average, and its splittings were typically a quarter off, and too large for tin(II)."}, "notes": ["The parameters are for atoms at rest. Velocities are for the γ ray of 23.87 keV. The splitting has the sign of eQVzz, for the excited level's tabulated quadrupole moment Q of −132 mb (Stone, IAEA, INDC(NDS)-0833, 2021). A site's number counts its element's sites in the structure's order.", "The isomer shift is against CaSnO₃ or SnO₂, from the density at the nucleus by a straight line that is fitted to the measured shifts of 27 sites. How well it ranks similar crystals hasn't been tested.", "Spin–orbit coupling is left out, which can move the gradients at and beside Ir and Sn. In our tests it moved some heavy elements' by next to nothing, and Bi's in Bi₂Se₃ by over half."], "structure": {"cell": {"a": 19.001, "b": 4.582, "c": 7.299}, "sites": [["Ba", "4c", 0.1417, 0.25, -0.0016], ["Ir", "4c", 0.2121, 0.25, 0.5105], ["Ir", "4c", 0.4647, 0.25, 0.7592], ["Sn", "4c", 0.0682, 0.25, 0.4818], ["Sn", "4c", 0.304, 0.25, 0.2168], ["Sn", "4c", 0.3183, 0.25, 0.8064], ["Sn", "4c", 0.47, 0.25, 0.3624]], "relaxed_in": "r²SCAN", "starting_structure": "a calculated one from the Alexandria database"}, "values": {"sites": {"Sn1": {"isomer_shift_mm_per_s": 1.86, "quadrupole_splitting_mm_per_s": 0.87, "Vzz_1e21_V_per_m2": -10.5, "asymmetry": 0.07, "Vzz_axis": "at 19° to its shortest bond (to Ir)"}, "Sn2": {"isomer_shift_mm_per_s": 1.99, "quadrupole_splitting_mm_per_s": -1.1, "Vzz_1e21_V_per_m2": 13.3, "asymmetry": 0.01, "Vzz_axis": "along a"}, "Sn3": {"isomer_shift_mm_per_s": 1.87, "quadrupole_splitting_mm_per_s": -0.68, "Vzz_1e21_V_per_m2": 8.14, "asymmetry": 0.27, "Vzz_axis": "towards a neighbouring Ir"}, "Sn4": {"isomer_shift_mm_per_s": 2.09, "quadrupole_splitting_mm_per_s": -1.17, "Vzz_1e21_V_per_m2": 14.0, "asymmetry": 0.15, "Vzz_axis": "at 87° to its shortest bond (to Ir)"}}, "mean_isomer_shift_mm_per_s": 1.95}, "ground_state": {"method": "r²SCAN", "program": "dft", "energy_above_hull_meV_per_atom": 44, "magnetic_order": "none"}, "notes_on_the_results": {"notes": ["By Löwdin's projections, Sn1's valence shell holds 1.46 s and 2.48 p electrons, of which the p orbital along the axis of Vzz holds 0.88 electrons, and the two across it 0.80 each on average; Sn2's valence shell holds 1.36 s and 2.56 p electrons, of which the p orbital along the axis of Vzz holds 0.78 electrons, and the two across it 0.89 each on average; Sn4's valence shell holds 1.39 s and 2.51 p electrons, of which the p orbital along the axis of Vzz holds 0.75 electrons, and the two across it 0.88 each on average. These counts move charge from anions to cations, so they compare only between sites with like neighbours, and to about 0.03 electron. In our tests an imbalance of under 0.2 electron followed the gradient poorly. In a few test crystals an s electron was worth about +3.6 mm/s of shift, and a p electron −0.4."]}, "run_times": {"this_property": ["r²SCAN single point with electric field gradients, 2 runs (28 atoms): 16 s (100 k-points) and 91 s (160 k-points) on 16 vCPUs.", "r²SCAN single point (28 atoms, 140 k-points): 85 s on 16 vCPUs (Intel Xeon).", "Together these used 51 vCPU-minutes."]}}